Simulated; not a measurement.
{"property": "how strain changes a hop's barrier", "host": "zinc-blende AlAs", "formula": "AlAs", "defect": "an interstitial Si", "symbol": "Si_i", "method": "Plane-wave PAW DFT, in a supercell of 256 sites with one k-point away from Γ, Gaussian smearing of 0.01 eV and no symmetry, at 0 K and without vibrations, dispersion or spin–orbit coupling. The starts are the lowest form and the highest saddle of the lowest path for long-range travel that a search with elastic bands had found in r²SCAN, without strain and with an older build. r²SCAN relaxed the atoms to 0.005 eV/Å without strain, and to 0.01 at each strain of the series. The saddle, to twice those forces, came from a minimum-mode search that tested its curvature and order once but not its ends, and was mostly followed by relaxations across that mode and our own Newton steps along it. HSE06, PBEsol and DD-r²SCAN each moved the atoms again, without strain. Each method has its own lattice and elastic constants, and its cutoff's middle is 450 eV in r²SCAN, 390 eV in HSE06, 390 eV in PBEsol and 450 eV in DD-r²SCAN. DD-r²SCAN is a dielectric-dependent global hybrid on r²SCAN, whose 12.1% of exact exchange is the inverse of r²SCAN's optical permittivity. Each relaxed cell was searched for lower electronic states. A strained one starts from the unstrained structure and magnetic order, so another form may come lower under strain. Dipoles come from the stress less the perfect supercell's, averaged over the defect's own symmetry.", "known_error": "This kind missed its check against measurements. The main methods missed five measured migration volumes, all small, by 93% of their mean size on average. Only one was in a host with a gap, germanium, where r²SCAN has the right sign but over twice the size. No saddle's anisotropy was checked. A migration volume can depend on the supercell's size, mostly in oxides and Ge. In r²SCAN a larger supercell changed 13 of 77 migration volumes by over 10% and 0.5 Å³, with a median of 19% among those. Ten of them were among the 32 in oxides, and two among the five in Ge.", "definitions": "Strain and stress are positive in tension. The conventional cell's a lies along x and its b in the plane of x and y, and tensors are listed as xx, yy, zz, yz, xz and xy. The elastic dipole is minus the formation energy's slope in the strain, with the atoms' chemical potentials fixed. The relaxation volume is that energy's slope in the pressure, where 1 Å³ is 6.24 meV/GPa. It's the crystal's change of volume at a fixed number of sites. An atom's listed neighbours are only its nearest, and may leave out bonds that are over about a tenth longer. The barrier is the saddle's energy over the lowest form's, which needn't lie beside it, and leaves out the defect's formation. The migration dipole is the saddle's less the mean over the lowest form's orientations, and a positive migration volume means that pressure raises the barrier. Under biaxial strain the crystal is a film on the named plane with a free face, and under uniaxial stress a bar along the named direction with free sides, both by linear elasticity. Slopes are for the printed orientation under each equivalent plane or direction. The series takes at each sign the one that lowers the energy most, as if the defect could turn, and does so for the form and the saddle separately, so it gives the easiest copy of this hop, which needn't be enough for long-range travel. The barrier's slopes hold only while a strain splits the lowest form's orientations by less than kT.", "notes": ["By the search, a change of spin on the way could lower the barrier.", "Another form lay within 0.15 eV of the lowest, and could fall below it under strain.", "Another path's top lay within 0.15 eV of this saddle, and could come lower under strain.", "This charge needn't be the stable one at a given Fermi level.", "At a uniaxial strain of +1% in r²SCAN, the lowest form may have changed its form, as an atom moved 0.37 Å.", "In r²SCAN the program doubted the state or energy of the saddle (replaced_spins).", "In HSE06 the program doubted the state or energy of the saddle (replaced_spins).", "PBEsol has no value for the saddle, since an atom moved 0.52 Å from r²SCAN's structure.", "In DD-r²SCAN the program doubted the state or energy of the saddle (replaced_spins).", "In r²SCAN the search for lower electronic states lowered the saddle by 0.10 eV, and the values are for that lower state.", "The series has no value for the saddle at any strain, since its run didn't start in the same electronic state."], "host_crystal": {"space_group": "F-43m", "a_b_c_Å": {"r²SCAN": [5.679, 5.679, 5.679], "HSE06": [5.683, 5.683, 5.683], "PBEsol": [5.674, 5.674, 5.674], "DD-r²SCAN": [5.668, 5.668, 5.668]}, "volume_per_atom_Å3": {"r²SCAN": 22.89, "HSE06": 22.94, "PBEsol": 22.84, "DD-r²SCAN": 22.76}, "bulk_modulus_GPa": {"r²SCAN": 76, "HSE06": 76, "PBEsol": 72, "DD-r²SCAN": 78}, "elastic_constants_in_r²SCAN_GPa": {"C11": 116, "C12": 55, "C44": 58}, "band_gap_eV": {"r²SCAN": 1.81, "HSE06": 2.09, "PBEsol": 1.34, "DD-r²SCAN": 2.34}, "gap_under_pressure_meV_per_GPa": {"r²SCAN": -19.6, "HSE06": -21.4, "PBEsol": -23.3, "DD-r²SCAN": -18.2}}, "lowest_form": {"charge": 0, "net_spin_μB": 0, "structure_in_r²SCAN": {"point_group_within_0.04_Å": "m", "in_words": "One Si lies between the sites, with 1 Al at 2.28 Å and 2 As at 2.42 to 2.43 Å. One Al has 1 Si at 2.28 Å and 2 As at 2.38 to 2.39 Å, and lies 0.87 Å from a site of Al, which in the perfect crystal has 4 neighbours at a mean 2.46 Å. The host's other largest moves are As by 0.57 Å.", "nearest_atoms_Å": ["Al 0.32 -1.05 0.32", "Si -0.32 1.05 -0.32", "As 1.92 -1.80 1.92", "As -1.19 -2.12 -1.19", "As 1.95 1.46 -1.06", "As -1.06 1.46 1.95"]}, "Bader_charges_and_volumes_in_r²SCAN": "Si -0.50 e and 22.8 Å³; Al +1.97 e and 9.2 Å³; the perfect host's Al +2.11 e and 7.2 Å³; the perfect host's As -2.11 e and 38.6 Å³", "elastic_dipole_eV": {"r²SCAN": [6.7, 17.2, 6.7, 0.6, 0.2, 0.6], "HSE06": [6.5, 16.9, 6.5, 0.5, 0.1, 0.5], "PBEsol": [5.6, 14.7, 5.6, 0.5, -0.1, 0.5], "DD-r²SCAN": [6.9, 17.6, 6.9, 0.6, 0.3, 0.6]}, "relaxation_volume_Å3": {"r²SCAN": 21.7, "HSE06": 21.2, "PBEsol": 19.3, "DD-r²SCAN": 21.6}}, "saddle": {"charge": 0, "net_spin_μB": 0, "structure_in_r²SCAN": {"point_group_within_0.04_Å": "m", "in_words": "One Si lies between the sites, with 1 As at 2.28 Å, 1 Al at 2.35 Å and 2 Al at 2.64 Å. One As lies between the sites, with 1 Si at 2.28 Å and 3 Al at 2.40 to 2.53 Å. A site of As, which in the perfect crystal has 4 neighbours at a mean 2.46 Å, is empty, with 2 Al at 2.54 Å and 2 Al at 2.79 to 2.92 Å from its middle. The host's other largest moves are Al by 0.47 Å and Al by 0.34 Å.", "nearest_atoms_Å": ["As 0.81 0.24 -0.81", "Si -0.80 0.04 0.80", "Al -1.72 -1.92 1.72", "Al 1.62 -1.86 -1.62", "Al 1.48 1.22 1.42", "Al -1.42 1.22 -1.48"]}, "Bader_charges_and_volumes_in_r²SCAN": "Si -0.39 e and 24.7 Å³; As -1.81 e and 33.0 Å³", "elastic_dipole_eV": {"r²SCAN": [10.6, 11.3, 10.6, -1.7, -5.9, 1.7], "HSE06": [10.7, 11.1, 10.7, -1.9, -6.0, 1.9], "DD-r²SCAN": [11.1, 12.0, 11.1, -2.0, -6.5, 2.0]}, "relaxation_volume_Å3": {"r²SCAN": 23.0, "HSE06": 22.9, "DD-r²SCAN": 23.4}}, "hop": {"largest_moves_between_its_ends": "Si by (-1.8, 0.0, -1.8) Å", "barrier_eV": {"r²SCAN": 0.48, "HSE06": 0.58, "DD-r²SCAN": 0.5}, "migration_dipole_eV": {"r²SCAN": [0.4, 1.1, 0.4, -1.7, -5.9, 1.7], "HSE06": [0.7, 1.2, 0.7, -1.9, -6.0, 1.9], "DD-r²SCAN": [0.6, 1.5, 0.6, -2.0, -6.5, 2.0]}, "migration_volume_Å3": {"r²SCAN": 1.3, "HSE06": 1.8, "DD-r²SCAN": 1.9}, "slopes_of_the_barrier": {"meV_per_%_of_biaxial_strain": {"(0 0 1), (1 0 0)": {"r²SCAN": -11, "HSE06": -12, "DD-r²SCAN": -16}, "(0 1 0)": {"r²SCAN": 3, "HSE06": -3, "DD-r²SCAN": 3}}, "meV_per_%_of_strain_under_uniaxial_stress": {"[1 1 0], [0 1 -1]": {"r²SCAN": -23, "HSE06": -25, "DD-r²SCAN": -28}, "[1 -1 0], [0 1 1]": {"r²SCAN": 11, "HSE06": 14, "DD-r²SCAN": 13}, "[1 0 -1]": {"r²SCAN": -59, "HSE06": -63, "DD-r²SCAN": -65}, "[1 0 1]": {"r²SCAN": 62, "HSE06": 60, "DD-r²SCAN": 68}}}, "classical_rates_with_an_assumed_prefactor_of_1e13_per_s": {"at_400_°C": {"log10_of_hops_per_s": {"r²SCAN": 9.4, "HSE06": 8.7, "DD-r²SCAN": 9.3}, "factor_at_1_GPa_of_pressure": {"r²SCAN": 0.87, "HSE06": 0.82, "DD-r²SCAN": 0.82}, "range_of_the_methods_in_decades": 0.7}}}, "agreement_of_the_methods": "Each of the defect's volumes and slopes has 3 to 4 methods. Of the 8 that aren't close to zero, they agree on every sign, and their range is a median 14% of the largest size.", "series_in_r²SCAN": {"hydrostatic_pressure": {"volume_change_%": [-1.5, 0.0, 1.5], "pressure_GPa": [1.17, 0.0, -1.1], "lowest_form": {"change_in_formation_energy_meV": [154, 0, -152], "mean_distance_from_Si_to_its_1_nearest_Al_Å": [2.278, 2.283, 2.286]}, "saddle": {"change_in_formation_energy_meV": [null, 0, null], "mean_distance_from_Si_to_its_1_nearest_As_Å": [null, 2.283, null]}, "barrier_eV": [null, 0.476, null]}, "biaxial_strain_on_(0 0 1)_unless_another_is_named": {"strain_%": [-2.0, -1.0, 0.0, 1.0, 2.0], "stress_GPa": [-2.55, -1.23, 0.0, 1.15, 2.24], "volume_change_per_unit_strain": 1.05, "lowest_form": {"plane": ["(0 1 0)", "(0 1 0)", null, "(0 0 1)", "(0 0 1)"], "change_in_formation_energy_meV": [-66, -31, 0, -177, -358], "mean_distance_from_Si_to_its_1_nearest_Al_Å": [2.286, 2.284, 2.283, 2.288, 2.293]}, "saddle": {"change_in_formation_energy_meV": [null, null, 0, null, null], "mean_distance_from_Si_to_its_1_nearest_As_Å": [null, null, 2.283, null, null]}, "barrier_eV": [null, null, 0.476, null, null]}, "uniaxial_stress_along_[1 1 0]_unless_another_is_named": {"strain_%": [-1.0, 0.0, 1.0], "stress_GPa": [-1.2, 0.0, 1.15], "volume_change_per_unit_strain": 0.52, "lowest_form": {"direction": ["[1 0 -1]", null, "[1 1 0]"], "change_in_formation_energy_meV": [-19, 0, -112], "mean_distance_from_Si_to_its_1_nearest_Al_Å": [2.282, 2.283, 2.286]}, "saddle": {"change_in_formation_energy_meV": [null, 0, null], "mean_distance_from_Si_to_its_1_nearest_As_Å": [null, 2.283, null]}, "barrier_eV": [null, 0.476, null]}}, "run_times": ["r²SCAN relaxation and search for lower states of the perfect supercell, in the DFT code (256 atoms): 180 s on 32 vCPUs (AMD EPYC).", "r²SCAN relaxation and search for lower states, in the DFT code (257 atoms): 488 s on 32 vCPUs (AMD EPYC 9755).", "r²SCAN relaxations and searches for lower states under strain of the perfect supercell, in the DFT code, 6 runs (256 atoms): 357 to 1,077 s each on 32 vCPUs (AMD EPYC, AMD EPYC 9755).", "r²SCAN relaxations and searches for lower states under strain, in the DFT code (257 atoms): 2,918 s on 32 vCPUs (Intel Xeon 6975P-C).", "r²SCAN saddle search and search for lower states, in the DFT code (257 atoms): 12,988 s on 32 vCPUs (AMD EPYC 9755).", "r²SCAN saddle searches and searches for lower states under strain, in the DFT code (257 atoms): 4,216 s on 32 vCPUs (Intel Xeon 6975P-C).", "HSE06 relaxation and search for lower states of the perfect supercell, in the DFT code (256 atoms): 62 s on one H200.", "HSE06 relaxation and search for lower states, in the DFT code (257 atoms): 79 s on one H100.", "HSE06 saddle search and search for lower states, in the DFT code (257 atoms): 440 s on one H100.", "PBEsol relaxation and search for lower states of the perfect supercell, in the DFT code (256 atoms): 256 s on 16 vCPUs (AMD EPYC).", "PBEsol relaxation and search for lower states, in the DFT code (257 atoms): 445 s on 16 vCPUs (Intel Xeon 6975P-C).", "PBEsol saddle search and search for lower states, in the DFT code (257 atoms): 5,126 s on 16 vCPUs (AMD EPYC 9755).", "DD-r²SCAN relaxation and search for lower states of the perfect supercell, in the DFT code (256 atoms): 93 s on one H100.", "DD-r²SCAN relaxation and search for lower states, in the DFT code (257 atoms): 95 s on one H100.", "DD-r²SCAN saddle search and search for lower states, in the DFT code (257 atoms): 1,726 s on one H100."]}